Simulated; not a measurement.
{"formula": "BaInGaF6", "space_group": "P3m1", "property": "infrared spectrum", "method": {"name": "r²SCAN, from the harmonic vibrations at Γ and the Born charges", "program": "dft", "known_error": "In our tests of r²SCAN on 200 measured infrared and Raman lines of 41 crystals, half of the frequencies were within 1.6% and nine in ten within 7%, soft ones worst, but no intensity was compared with a measurement."}, "notes": ["By symmetry, the optical modes are 6A1 + 8E, seen in both Raman and infrared spectra; and 2A2, seen in neither.", "Only a few kinds of bond are examined in naming a mode's motion, so it may also stretch others.", "The lines are at their harmonic, transverse frequencies. Stability away from Γ wasn't calculated. Intensities are areas, averaged over directions and for a mole of the formula as it's written. A relative one has the largest as 100, and is null where symmetry forbids the line. Brackets give the direction of the field that is absorbed. Only the main shares of the kinetic energy are given.", "The remaining notes are on the crystal's structure and ground state.", "The gap of a halide in r²SCAN is typically 25 to 35% too narrow, by our tests."], "caution": "Some of these results are doubtful; see the notes after them.", "structure": {"cell": {"a": 5.736, "c": 4.709}, "sites": [["Ba", "1a", 0, 0, 0], ["In", "1b", "1/3", "2/3", 0.4682], ["Ga", "1c", "2/3", "1/3", 0.6732], ["F", "3d", 0.5093, 0.4907, 0.9032], ["F", "3d", 0.8302, 0.1698, 0.4653]], "relaxed_in": "r²SCAN", "starting_structure": "a calculated one from the Alexandria database"}, "values": {"infrared_active_lines": 14, "strongest_line_cm-1": 477, "its_intensity_km_per_mol": 503, "total_intensity_km_per_mol": 2403, "highest_polar_longitudinal_frequency_cm-1": 524, "lines": [{"frequency_cm-1": 59, "symmetry": "A1 (∥ c)", "relative_intensity": 17, "raman_active": true, "kinetic_energy": "In 64%, F 19%, Ga 17%"}, {"frequency_cm-1": 69, "symmetry": "E (⊥ c)", "relative_intensity": 91, "raman_active": true, "kinetic_energy": "In 52%, F 43%"}, {"frequency_cm-1": 75, "symmetry": "A2", "relative_intensity": null, "raman_active": false, "kinetic_energy": "F 100%", "motion": "turns GaF₆ groups"}, {"frequency_cm-1": 85, "symmetry": "E (⊥ c)", "relative_intensity": 0, "raman_active": true, "kinetic_energy": "F 61%, Ba 21%, In 17%", "motion": "turns GaF₆ groups"}, {"frequency_cm-1": 88, "symmetry": "A1 (∥ c)", "relative_intensity": 22, "raman_active": true, "kinetic_energy": "Ba 68%, F 16%"}, {"frequency_cm-1": 94, "symmetry": "E (⊥ c)", "relative_intensity": 59, "raman_active": true, "kinetic_energy": "F 47%, Ba 46%"}, {"frequency_cm-1": 188, "symmetry": "E (⊥ c)", "relative_intensity": 3, "raman_active": true, "kinetic_energy": "F 98%", "motion": "bends GaF₆ groups"}, {"frequency_cm-1": 209, "symmetry": "A2", "relative_intensity": null, "raman_active": false, "kinetic_energy": "F 100%", "motion": "bends GaF₆ groups"}, {"frequency_cm-1": 235, "symmetry": "E (⊥ c)", "relative_intensity": 38, "raman_active": true, "kinetic_energy": "F 83%, Ga 15%", "motion": "bends GaF₆ groups"}, {"frequency_cm-1": 245, "symmetry": "A1 (∥ c)", "relative_intensity": 31, "raman_active": true, "kinetic_energy": "F 65%, Ga 34%", "motion": "bends GaF₆ groups"}, {"frequency_cm-1": 275, "symmetry": "A1 (∥ c)", "relative_intensity": 13, "raman_active": true, "kinetic_energy": "F 95%", "motion": "bends GaF₆ groups"}, {"frequency_cm-1": 281, "symmetry": "E (⊥ c)", "relative_intensity": 55, "raman_active": true, "kinetic_energy": "F 66%, Ga 34%", "motion": "bends GaF₆ groups"}, {"frequency_cm-1": 356, "symmetry": "E (⊥ c)", "relative_intensity": 0, "raman_active": true, "kinetic_energy": "F 100%", "motion": "stretches Ga–F antisymmetrically"}, {"frequency_cm-1": 463, "symmetry": "A1 (∥ c)", "relative_intensity": 48, "raman_active": true, "kinetic_energy": "F 79%, Ga 21%", "motion": "stretches Ga–F antisymmetrically"}, {"frequency_cm-1": 477, "symmetry": "E (⊥ c)", "relative_intensity": 100, "raman_active": true, "kinetic_energy": "F 75%, Ga 25%", "motion": "stretches Ga–F antisymmetrically"}, {"frequency_cm-1": 522, "symmetry": "A1 (∥ c)", "relative_intensity": 0, "raman_active": true, "kinetic_energy": "F 100%", "motion": "stretches Ga–F symmetrically"}]}, "ground_state": {"method": "r²SCAN", "program": "dft", "energy_above_hull_meV_per_atom": 43, "magnetic_order": "none"}, "notes_on_the_results": {"notes": ["The second strongest line, at 69 cm⁻¹, is 91% as strong as the strongest, so a small error could make them change places.", "The Born charges, as means over directions and each element's atoms, are 2.82 for Ba, 2.04 for In, 3.12 for Ga and −1.33 for F. A line's dipole needn't follow from the mean Born charges, since their principal values run from −1.74 to −0.83 for F."]}, "run_times": {"this_property": ["r²SCAN DFPT Γ-point phonons, permittivity and Born charges with their ground state (9 atoms, 80 k-points, further k-points of its own for the field's response): 34 s on 16 vCPUs (Intel Xeon)."]}}